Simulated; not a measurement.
{"formula": "NiRh14Zn", "space_group": "Amm2", "property": "magnetic ground state among collinear orders", "method": {"name": "r²SCAN", "program": "dft", "known_error": "On metals of V to Ni other than oxides and halides in our tests, it told rightly whether a magnet has a net moment or is an antiferromagnet in 82 of 96, made strong magnets' net moments 14% too large on average, and gave moments to 13 of 22 that have no magnetic order. Its competing phases and elements may have used any of our builds. Put on one zero, their energies agreed within 0.13 meV per atom in nine of ten, but about one magnetic run in fifty ended in another state."}, "notes": ["The moments are spins alone, and a site's is that within a sphere whose radius is about 0.4 of its atom's shortest bond.", "A label such as Rh3 counts that element's sites, in the structure's order.", "Plain r²SCAN's moments in the antiferromagnetic metals that we tested were about right where the measured ones are large, but 1 to 2 μB too high where those are about 2 μB or less. Plain r²SCAN also gives moments, small or large, to many metals that have no magnetic order."], "caution": "Some of these results are doubtful; see the notes after them.", "values": {"magnetic_order": "antiferromagnetic", "kind_of_order_is_decided_in_this_method": true, "net_moment_μB_per_formula_unit": 0.0, "site_moments_μB": {"Ni": [0.86, -0.86], "Rh3": [0.2, -0.2], "Rh4": [0.06, -0.06], "Rh5": [0.24, -0.24], "Rh7": [0.2, -0.2]}, "list_of_orders": [{"order": "the ground state's order (spins opposed in none of the Ni–Ni pairs at 5.35 Å and all at 8.72 Å)", "energy_meV_per_magnetic_atom": -16.7}, {"order": "spins opposed in all of the Ni–Ni pairs at 5.35 Å and all at 8.72 Å", "energy_meV_per_magnetic_atom": -13.0}, {"order": "spins opposed in all of the Ni–Ni pairs at 5.35 Å and none at 8.72 Å", "energy_meV_per_magnetic_atom": -2.8}, {"order": "parallel spins", "energy_meV_per_magnetic_atom": 0}]}, "structure": {"cell": {"a": 8.724, "b": 5.369, "c": 9.263}, "sites": [["Ni", "2a", 0, 0, 0], ["Rh", "2b", 0.5, 0, 0.1682], ["Rh", "2b", 0.5, 0, 0.6681], ["Rh", "4c", 0.2467, 0, 0.8358], ["Rh", "4c", 0.2479, 0, 0.3352], ["Rh", "4d", 0, 0.2486, 0.7522], ["Rh", "4e", 0.5, 0.2502, 0.4188], ["Rh", "8f", 0.2471, 0.2487, 0.0852], ["Zn", "2a", 0, 0, 0.5021]], "relaxed_in": "r²SCAN", "starting_structure": "a calculated one from the Alexandria database"}, "ground_state": {"method": "r²SCAN", "program": "dft", "energy_above_hull_meV_per_atom": 41}, "notes_on_the_results": {"notes": ["By their coarse meshes of k-points, the list's energies can be several meV off.", "Spins are parallel out to 5.37 Å, and opposed in all of the Ni–Ni pairs at 8.72 Å and in none at 9.26 Å. The spins form alternating (100) layers, 8.7 Å apart.", "This is the lowest state found from seven collinear starts. The list's distances and energies, per Ni, are from rougher runs with fewer k-points, on the structure relaxed from parallel spins. With the full k-points, and relaxed only where that promised a gain, this state lies 18.1 meV per Ni below parallel spins. Relaxing this order promised next to no gain, so its structure is the one to which the parallel start relaxed. The list leaves out further states, from +9.9 up."]}}